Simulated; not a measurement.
{"material": "amorphous SiO₂/largely crystalline HfO₂ with an oxide layer of 75% Ge and 25% Mg", "family": "dipole layers between amorphous silica and largely crystalline hafnia", "design": {"dopant": "Mg", "codopant": "Ge", "share": 75}, "added_cations_1e14_per_cm2": {"Ge": 5.44, "Mg": 1.81}, "method": "Learned potentials made this structure. NEP89 quenched the two films, and PET-MAD relaxed them, and then, with every mass set to 25 u, melted the middle of the stack at 5000 K, held it at 3200 K for 4.5 ps, cooled it to 1400 K in 9 ps and then to 100 K, and relaxed it. r²SCAN at 500 eV (PAW, Γ point, dipole correction) then relaxed it for up to 12 steps, towards 0.12 eV/Å. Atoms tagged 0 stayed where the potentials put them, and those tagged 2 moved as one body. The undoped stacks' and crystalline oxides' values were calculated beforehand in the DFT code, with the same PAW files. A threshold shift is the vacuum step of a blank, which is the same stack with a layer of HfO₂, less this stack's.", "check_against_measurements": "This method missed its check: for six elements, differences between mean shifts were 0.32 V off, where 0.25 was allowed and predicting no change gives 0.44. That supports a large change's direction, and not its size. The other quantities are unchecked. No measured shift was compared for Ge.", "limits": "There is no silicon channel, gate metal or fixed charge, and the layer was put at the interface by hand. The potentials have no explicit long-range electrostatics. PET-MAD's energies favour large dipoles more than r²SCAN's do, so it probably exaggerates differences between layers. The slab's free faces can set its gap. The melt's height is fixed by an assumed volume for each oxide, which the added thickness mostly repeats.", "note": "This is one small glass. Its step scatters from glass to glass by 0.6 to 1.2 V, depending on the layer, so only the mean of many is a prediction. A state's shares are as the DFT code divides it among the atoms, and another division would give other shares.", "zero_of_the_shifts": "The blank only adds HfO₂ to HfO₂, which should shift nothing, yet its vacuum step lies 0.26 ± 0.05 V from that of the stack with no layer, for an unknown cause. So the zero of these shifts is unsure by about that much, and those from the blank were mostly more negative than the measured ones. This layer's mean shift is negative from the blank and positive from the stack with no layer, so the calculation doesn't show which way it moves a threshold.", "threshold_shift_of_all_cells_V": {"mean": -0.193, "standard_error": 0.07, "cells": 127, "mean_from_the_stack_with_no_layer": 0.063}, "r2SCAN": {"vacuum_step_hafnia_less_silica_eV": -1.095, "slab_gap_eV": 3.922, "highest_filled_state_shares": {"O": 0.96, "Si": 0.03, "Hf": 0.0, "Mg": 0.01, "Ge": 0.0}, "lowest_empty_state_shares": {"O": 0.55, "Si": 0.01, "Hf": 0.2, "Mg": 0.01, "Ge": 0.24}, "threshold_shift_V": -0.545, "largest_force_left_eV_per_angstrom": 0.159, "dopants": {"Ge": {"effective_coordination_number": 4.01, "oxygen_bond_angstrom": 1.767, "share_of_its_oxygens_on_Si": 0.23, "share_of_its_oxygens_on_Hf": 0.64}, "Mg": {"effective_coordination_number": 3.97, "oxygen_bond_angstrom": 2.03, "share_of_its_oxygens_on_Si": 0.44, "share_of_its_oxygens_on_Hf": 0.44}}, "Si_O_Si_bridges": 45, "oxygens_on_one_Si": 6, "O_O_bonds": 0}, "HSE06_on_that_structure": {"vacuum_step_hafnia_less_silica_eV": -1.182, "slab_gap_eV": 5.089}, "structure_from_the_learned_potentials": {"cell_angstrom": [10.5, 10.5, 29.0], "elements": "O O Si O Si O Si O O O O Si O Si O O Si O O O O O O Si O O O O Si O O O Si Si Si O O Si O O Si O Si O O Si Si O O Si O Si Si O Si Si O O O O O O O O O O O Si O O Si Si O O Hf Hf O O O Hf Hf O O O O Hf Hf O Hf O Hf Hf O O O O O O O Hf Hf O O O O O O O O O Hf Hf O O O Hf Hf O O Hf O Hf O O O O Hf O Hf Hf O Hf Hf O O O O O Hf O Hf O O O O O Mg O Ge O Mg Ge O Ge O O O O Ge O O O Ge O O Ge", "tags": "0000110011101101010100000011000010000101101100111010111101000110010010101112212211121221222121112122111121111221121212222122211122211222121212211111111111111111111111", "positions_angstrom": [[2.664, 7.051, 7.523], [5.564, 3.476, 7.994], [6.219, 0.589, 7.024], [2.446, 10.055, 8.934], [4.839, 4.189, 11.935], [7.691, 9.736, 10.339], [6.163, 3.412, 6.494], [1.375, 8.033, 5.49], [10.196, 8.164, 11.895], [6.77, 6.756, 10.131], [6.863, 6.966, 16.191], [8.824, 4.387, 7.312], [5.168, 5.775, 11.86], [6.215, 1.665, 11.968], [7.292, 1.156, 8.136], [0.456, 5.451, 11.34], [5.41, 6.345, 6.0], [4.147, 7.151, 9.861], [6.736, 7.254, 5.691], [0.349, 10.011, 10.207], [0.376, 8.959, 7.742], [8.032, 5.595, 7.992], [9.531, 3.603, 8.552], [0.558, 3.048, 8.574], [3.46, 4.846, 8.573], [6.916, 9.828, 6.29], [1.618, 3.194, 12.593], [6.21, 1.417, 10.38], [0.179, 8.973, 6.143], [4.008, 6.889, 5.306], [3.392, 2.081, 8.594], [5.607, 4.732, 5.676], [0.576, 3.798, 11.524], [7.649, 8.38, 6.482], [3.836, 6.4, 8.45], [9.908, 4.815, 6.171], [5.872, 1.86, 6.027], [0.427, 9.695, 11.778], [5.21, 6.528, 7.599], [1.291, 7.655, 9.901], [9.093, 1.612, 11.806], [7.77, 8.082, 8.092], [5.392, 7.053, 10.911], [9.302, 6.826, 9.878], [9.162, 8.438, 5.844], [3.307, 0.58, 7.972], [7.939, 6.813, 9.032], [9.874, 0.26, 12.418], [8.855, 1.522, 10.215], [0.934, 4.253, 6.066], [3.997, 4.043, 13.294], [4.21, 3.451, 8.858], [7.528, 0.695, 9.7], [5.167, 0.577, 12.605], [1.157, 9.121, 9.127], [5.367, 9.509, 13.022], [0.987, 2.714, 5.444], [4.355, 3.602, 10.498], [1.383, 4.032, 7.595], [1.86, 5.415, 5.432], [4.829, 0.07, 7.72], [1.045, 3.151, 10.1], [6.89, 9.524, 13.711], [2.594, 0.757, 6.517], [7.766, 3.491, 6.512], [2.52, 3.394, 15.587], [0.278, 0.039, 5.637], [2.464, 6.873, 5.903], [5.622, 8.407, 11.811], [0.528, 1.597, 7.826], [0.108, 6.94, 10.781], [1.073, 1.298, 6.296], [5.364, 5.081, 18.178], [10.203, 3.417, 16.101], [9.008, 5.101, 19.592], [2.429, 8.715, 23.273], [0.959, 8.718, 21.88], [4.139, 8.99, 13.898], [8.93, 8.726, 21.672], [2.431, 1.713, 23.272], [8.563, 8.721, 19.567], [7.477, 10.484, 19.834], [7.179, 8.859, 18.081], [1.284, 10.466, 23.694], [1.488, 8.364, 14.804], [2.43, 5.211, 23.27], [10.347, 3.464, 22.157], [1.661, 1.772, 17.78], [7.684, 5.217, 23.257], [3.728, 6.964, 23.643], [5.093, 6.966, 22.167], [3.263, 1.82, 19.422], [3.727, 10.464, 23.648], [0.053, 5.122, 18.37], [1.599, 5.939, 16.626], [2.396, 0.536, 14.937], [8.93, 1.716, 21.675], [4.721, 10.437, 20.007], [0.962, 5.214, 21.874], [5.091, 10.465, 22.17], [3.77, 5.281, 19.613], [9.39, 1.411, 17.855], [2.202, 0.104, 19.777], [4.252, 1.333, 17.832], [3.676, 8.719, 21.687], [7.479, 3.711, 19.989], [10.089, 7.013, 20.017], [4.843, 3.354, 19.961], [9.971, 3.307, 20.093], [6.205, 8.717, 21.874], [5.094, 3.465, 22.167], [0.561, 6.706, 14.972], [7.668, 6.701, 19.26], [6.208, 1.714, 21.88], [6.703, 1.888, 18.432], [10.349, 6.966, 22.156], [3.355, 8.754, 19.501], [8.98, 6.969, 23.625], [6.537, 10.464, 23.692], [7.682, 8.717, 23.259], [8.933, 5.218, 21.672], [5.898, 10.484, 18.299], [1.283, 3.466, 23.694], [8.979, 10.468, 23.635], [3.68, 1.712, 21.686], [10.02, 0.113, 20.058], [0.682, 0.053, 18.411], [2.42, 6.776, 19.354], [7.685, 1.714, 23.263], [10.345, 10.468, 22.16], [3.728, 3.461, 23.643], [8.495, 1.754, 19.683], [1.26, 3.955, 17.232], [6.208, 5.217, 21.873], [6.538, 3.469, 23.688], [1.286, 6.963, 23.688], [1.58, 5.5, 13.862], [8.978, 3.467, 23.628], [0.68, 7.151, 18.186], [3.679, 5.212, 21.687], [6.106, 7.162, 18.042], [0.961, 1.717, 21.878], [6.539, 6.968, 23.687], [9.941, 8.893, 18.185], [1.877, 8.883, 18.031], [2.558, 3.825, 18.897], [8.125, 9.008, 12.069], [7.692, 1.35, 12.577], [8.776, 2.595, 16.632], [1.878, 9.704, 12.423], [3.092, 1.58, 16.284], [6.319, 3.609, 18.658], [8.644, 9.364, 15.674], [2.487, 9.591, 14.103], [4.667, 8.668, 18.003], [9.147, 7.062, 14.182], [5.96, 0.054, 16.214], [9.689, 3.095, 12.032], [8.392, 7.6, 15.676], [4.897, 7.023, 20.001], [8.073, 1.636, 15.324], [6.085, 3.228, 12.309], [2.405, 3.99, 13.943], [7.849, 3.91, 17.472], [9.756, 6.944, 16.619], [7.38, 10.494, 15.282]]}, "structure_after_r2SCAN": {"cell_angstrom": [10.5, 10.5, 29.0], "elements": "O O Si O Si O Si O O O O Si O Si O O Si O O O O O O Si O O O O Si O O O Si Si Si O O Si O O Si O Si O O Si Si O O Si O Si Si O Si Si O O O O O O O O O O O Si O O Si Si O O Hf Hf O O O Hf Hf O O O O Hf Hf O Hf O Hf Hf O O O O O O O Hf Hf O O O O O O O O O Hf Hf O O O Hf Hf O O Hf O Hf O O O O Hf O Hf Hf O Hf Hf O O O O O Hf O Hf O O O O O Mg O Ge O Mg Ge O Ge O O O O Ge O O O Ge O O Ge", "tags": "0000110011101101010100000011000010000101101100111010111101000110010010101112212211121221222121112122111121111221121212222122211122211222121212211111111111111111111111", "positions_angstrom": [[2.664, 7.051, 7.523], [5.564, 3.476, 7.994], [6.219, 0.589, 7.024], [2.446, 10.055, 8.934], [4.674, 4.268, 11.961], [7.448, 9.828, 10.47], [6.163, 3.412, 6.494], [1.375, 8.033, 5.49], [10.46, 8.014, 11.966], [6.83, 6.849, 10.133], [6.419, 7.495, 15.955], [8.824, 4.387, 7.312], [5.383, 5.702, 11.77], [6.018, 1.702, 11.922], [7.292, 1.156, 8.136], [0.419, 5.351, 11.166], [5.41, 6.345, 6.0], [4.175, 7.122, 9.873], [6.736, 7.254, 5.691], [0.22, 9.891, 10.157], [0.376, 8.959, 7.742], [8.032, 5.595, 7.992], [9.531, 3.603, 8.552], [0.558, 3.048, 8.574], [3.46, 4.846, 8.573], [6.916, 9.828, 6.29], [1.558, 3.305, 12.615], [6.186, 1.667, 10.323], [0.179, 8.973, 6.143], [4.008, 6.889, 5.306], [3.392, 2.081, 8.594], [5.607, 4.732, 5.676], [0.514, 3.728, 11.476], [7.649, 8.38, 6.482], [3.836, 6.4, 8.45], [9.908, 4.815, 6.171], [5.872, 1.86, 6.027], [0.331, 9.649, 11.735], [5.21, 6.528, 7.599], [1.365, 7.614, 9.834], [8.966, 1.555, 11.802], [7.77, 8.082, 8.092], [5.439, 7.043, 10.906], [9.357, 6.907, 9.847], [9.162, 8.438, 5.844], [3.307, 0.58, 7.972], [7.982, 6.829, 9.033], [9.632, 0.099, 12.37], [8.808, 1.492, 10.207], [0.934, 4.253, 6.066], [3.686, 4.659, 13.184], [4.21, 3.451, 8.858], [7.431, 0.742, 9.72], [4.941, 0.536, 12.312], [1.166, 9.097, 9.116], [5.126, 9.552, 12.953], [0.987, 2.714, 5.444], [4.287, 3.635, 10.508], [1.383, 4.032, 7.595], [1.86, 5.415, 5.432], [4.829, 0.07, 7.72], [1.032, 3.033, 10.102], [6.539, 9.771, 13.783], [2.594, 0.757, 6.517], [7.766, 3.491, 6.512], [2.157, 3.848, 15.51], [0.278, 0.039, 5.637], [2.464, 6.873, 5.903], [5.544, 8.344, 11.904], [0.528, 1.597, 7.826], [0.19, 6.896, 10.725], [1.073, 1.298, 6.296], [4.817, 5.527, 17.97], [9.706, 3.855, 15.902], [8.428, 5.535, 19.358], [1.806, 9.16, 23.071], [0.336, 9.163, 21.677], [3.861, 9.097, 13.812], [8.307, 9.172, 21.47], [1.808, 2.158, 23.07], [7.995, 9.156, 19.373], [6.89, 10.943, 19.636], [6.607, 9.307, 17.911], [0.661, 10.912, 23.491], [1.14, 8.789, 14.638], [1.807, 5.656, 23.068], [9.724, 3.91, 21.955], [1.105, 2.198, 17.569], [7.061, 5.662, 23.055], [3.105, 7.409, 23.44], [4.47, 7.411, 21.965], [2.657, 2.264, 19.246], [3.104, 10.91, 23.446], [-0.508, 5.588, 18.127], [1.06, 6.41, 16.362], [2.298, 0.909, 14.704], [8.307, 2.161, 21.473], [4.122, 10.866, 19.82], [0.339, 5.659, 21.672], [4.468, 10.911, 21.967], [3.198, 5.744, 19.412], [8.83, 1.858, 17.666], [1.601, 0.543, 19.59], [3.7, 1.775, 17.701], [3.053, 9.165, 21.485], [6.883, 4.158, 19.852], [9.498, 7.443, 19.803], [4.254, 3.813, 19.766], [9.386, 3.756, 19.874], [5.583, 9.162, 21.671], [4.471, 3.91, 21.964], [0.113, 7.183, 14.647], [7.086, 7.137, 19.025], [5.585, 2.159, 21.678], [6.139, 2.365, 18.218], [9.726, 7.411, 21.953], [2.784, 9.195, 19.286], [8.358, 7.414, 23.423], [5.914, 10.909, 23.489], [7.06, 9.162, 23.056], [8.311, 5.663, 21.47], [5.336, 10.941, 18.145], [0.66, 3.911, 23.491], [8.356, 10.914, 23.433], [3.057, 2.158, 21.484], [9.417, 0.545, 19.851], [0.106, 0.491, 18.219], [1.839, 7.213, 19.112], [7.062, 2.16, 23.061], [9.722, 10.914, 21.958], [3.105, 3.906, 23.44], [7.909, 2.214, 19.486], [0.746, 4.437, 17.024], [5.585, 5.662, 21.67], [5.916, 3.914, 23.486], [0.663, 7.408, 23.486], [1.065, 5.764, 13.715], [8.355, 3.912, 23.426], [0.117, 7.595, 17.942], [3.057, 5.657, 21.484], [5.563, 7.62, 17.779], [0.339, 2.162, 21.676], [5.916, 7.413, 23.484], [9.374, 9.301, 17.991], [1.317, 9.34, 17.817], [1.976, 4.281, 18.707], [7.92, 9.105, 12.306], [7.523, 1.434, 12.547], [8.267, 3.093, 16.482], [1.778, 10.006, 12.285], [2.588, 2.001, 16.145], [5.738, 4.066, 18.514], [8.227, 9.946, 15.665], [2.303, 9.91, 13.98], [4.107, 9.111, 17.797], [8.621, 7.854, 13.825], [5.454, 0.527, 16.068], [9.66, 2.995, 12.039], [7.914, 8.204, 15.43], [4.3, 7.473, 19.789], [7.51, 2.17, 15.182], [5.642, 3.122, 12.57], [2.119, 4.395, 13.856], [7.392, 4.392, 17.399], [9.294, 7.427, 16.236], [6.914, 10.993, 15.207]]}, "run_times": ["melt and quench of 2 cells with the learned potential PET-MAD, 64 runs (166 atoms): 1,960 to 6,501 s each on 4 vCPUs (AMD EPYC, Intel Xeon).", "r²SCAN relaxation, 128 runs (166 atoms): 92 to 930 s each on 16 vCPUs (AMD EPYC, Intel Xeon).", "HSE06 single point, 4 runs (166 atoms): 463 to 975 s each on 16 vCPUs (AMD EPYC, Intel Xeon)."]}